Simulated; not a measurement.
{"formula": "Sr2FeHfO6", "space_group": "P4/mmm", "property": "magnetic ordering temperature, exchange couplings and magnons", "method": {"name": "r²SCAN linear response, with a classical Monte Carlo", "program": "The DFT code and UppASD 6.0.2"}, "notes": ["These values belong to the calculated collinear order, which may well not be the real one, and another order would have others.", "The spins are turned slightly, with all the electrons free to relax, and the energy is mapped on E = −Σ J e·e over pairs of unit vectors, so a positive J favours parallel spins.", "The response leaves out the U with which the crystal was relaxed.", "The model leaves out anisotropy, which can hold a collinear order against a small gain.", "The Curie–Weiss temperature is much rougher than an ordering temperature, and can have the wrong sign where couplings compete.", "A coupling's neighbours are the number of such pairs that an atom of its first site has, on average.", "An element's sites are numbered as they come in the structure.", "The values leave out spin–orbit coupling.", "The remaining notes are on the crystal's structure and ground state.", "r²SCAN+U can choose the wrong magnetic order, or give one to a crystal that really has none."], "caution": "Some of these results are doubtful; see the notes after them.", "values": {"curie_temperature_K": null, "mean_field_temperature_K": null, "curie_weiss_temperature_K": 564, "model_keeps_the_order": false, "magnon_bandwidth_meV": null, "mean_spins_with_what_they_induce_μB": {"Fe": 3.95}, "chief_couplings": [{"pair": "Fe–Fe", "distance_Å": 4.04, "neighbours": 4, "J_meV": 53.9}, {"pair": "Fe–Fe", "distance_Å": 5.71, "neighbours": 4, "J_meV": -2.5}, {"pair": "Fe–Fe", "distance_Å": 7.84, "neighbours": 2, "J_meV": 4.7}, {"pair": "Fe–Fe", "distance_Å": 8.07, "neighbours": 4, "J_meV": -16.1}, {"pair": "Fe–Fe", "distance_Å": 12.11, "neighbours": 4, "J_meV": -4.1}]}, "structure": {"cell": {"a": 4.037, "c": 7.838}, "sites": [["Sr", "2g", 0, 0, 0.2326], ["Fe", "1c", 0.5, 0.5, 0], ["Hf", "1d", 0.5, 0.5, 0.5], ["O", "2e", 0, 0.5, 0.5], ["O", "2f", 0, 0.5, 0], ["O", "2h", 0.5, 0.5, 0.236]], "relaxed_in": "r²SCAN+U (U = 2.5 eV on Fe)", "starting_structure": "a calculated one from the Alexandria database"}, "ground_state": {"method": "r²SCAN+U", "program": "dft", "energy_above_hull_meV_per_atom": 45, "magnetic_order": "ferromagnetic"}, "notes_on_the_results": {"notes": ["An oxide or a halide without a gap is often a false metal, whose couplings can be far from the real crystal's.", "In this calculation it is a metal. The moment on O2 (0.13 μB) counts as induced, and not as a spin. Induced moments are by Hirshfeld's partitioning.", "All of one atom's couplings add up to: Fe +146 meV. The model fades them out between 12 and 24 Å, and each sum is of the faded ones, though the chief couplings are given whole.", "Cooled in UppASD, the model ends in a spiral with a period of about 21 Å, 9.1 meV per spin below this order. That gain is 11.1% of the cooled state's energy. In that state the Fe–Fe pairs at 4.04 Å that are parallel in this order have a mean cosine of +0.67, and the Fe–Fe pairs at 8.07 Å that are parallel in this order have a mean cosine of −0.10.", "In a classical Monte Carlo (UppASD) the cooled state orders at 219 K, against 626 K in mean field. Since that state isn't the collinear order that was calculated, neither of its temperatures is given as a value. Couplings from small turns may not hold so far from the calculated order, so they suggest only that turning some spins would lower it.", "The response is on a k-mesh of 864 points, with a smearing of 0.1 eV.", "A metal's distant couplings converge slowly. In our test on 142 metals of up to 16 atoms, by the force theorem, a k-mesh 1.5 times as fine, with the couplings faded out by 36 Å, changed the mean-field temperature by a median 1%. It changed those stiffnesses and magnon speeds that we would give as values by a median 3%, and one in ten by over 14%, and it reversed the order's stability against small turns in 9 of the metals.", "The remaining notes are on the crystal's structure and ground state.", "The Fe ions lie on a symmetry axis and, by a rough count from the net moment, may have their d level partly filled, and no run started from a Jahn–Teller distortion that alternates from ion to ion. So r²SCAN+U could have missed a gap that needs such a distortion, or an order of the orbitals or charges.", "The crystal comes out as a metal with its U, which suits insulators: a U favours moments, and an order of charges or orbitals that would open a gap can be missed."]}, "run_times": {"this_property": ["r²SCAN single point (10 atoms, 128 k-points, spin-polarised, light settings): 25 s on 4 vCPUs (Intel Xeon).", "r²SCAN single point with exchange couplings (10 atoms, 864 k-points, spin-polarised): 5.2 min on 4 vCPUs (Intel Xeon).", "UppASD, classical Heisenberg Monte Carlo temperature scan with the model's ground state (1 spin and 225 couplings per cell, supercells of some thousands of spins): 6.9 min on 2 vCPUs (AMD EPYC).", "Together these used 36 vCPU-minutes."]}}